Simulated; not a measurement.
{"formula": "Bi2MgHfO6", "space_group": "P2_1/c", "property": "core-level shift in X-ray photoemission", "of": {"line": "Hf 4f", "reference": "hafnium, in space group 194"}, "method": {"name": "r²SCAN without spin–orbit coupling, with a core electron taken out of one atom in a supercell of 80 atoms, and the valence electrons relaxed (ΔSCF). Our own script subtracts the reference crystal's result", "program": "VASP 6.6.1, with our DFT code and pydefect 0.10.1 for a charged supercell's images", "known_error": "In our tests on 16 lines of oxides with a gap, 11 shifts were 0.4 to 1.5 eV above the measured ones, by 1.1 on average, and the others, which were Ti's and those of the narrow-gap Bi₂O₂Se, were up to 0.8 below them."}, "notes": ["The hole leaves the supercell charged. The screening part includes a correction of +0.36 eV for its periodic images, with the electrons' permittivity of 5.5 to 5.8 that our DFT code gives in r²SCAN.", "Counted from the valence band's top, as the known error's measurements of such crystals are too, a shift tells as much of that top as of the atom's charge. Counted from the Fermi level, as most spectra are, the line would lie higher by up to that top's real distance from the conduction band. The top is r²SCAN's, whose error differs between kinds of state, so a small shift between two crystals with unlike tops may be the functional's.", "A positive shift is a higher binding energy than the reference's. The initial-state part is from the level's depth in the ground state, and the screening part is positive where the hole is screened less well than in the reference. Satellites, vibrations and surfaces are left out.", "The level's depth is from the crystal's own cell, and the screening part from two runs of the supercell with the same settings, with the hole and without. There the hole's atom is a species of its own, and the others may have softer PAW files.", "The reference was calculated at its measured structure.", "The remaining notes are on the crystal's structure and ground state.", "With spin–orbit coupling a gap in r²SCAN is usually too narrow, so it needn't be nearer the real one than the gap without."], "structure": {"cell": {"a": 5.535, "b": 5.847, "c": 9.692, "beta": 124.5}, "sites": [["Bi", "4e", 0.241, 0.0409, 0.7506], ["Mg", "2a", 0, 0, 0], ["Hf", "2d", 0.5, 0, 0.5], ["O", "4e", 0.1339, 0.1878, 0.4473], ["O", "4e", 0.2653, 0.6951, 0.4455], ["O", "4e", 0.3642, 0.0343, 0.2507]], "relaxed_in": "r²SCAN", "starting_structure": "a calculated one from the Alexandria database"}, "values": {"binding_energy_from_the_valence_band_top_eV": 14.26, "binding_energy_shift_eV": 0.06, "initial_state_part_eV": -1.67, "screening_part_eV": 1.72, "counted_from": "the valence band's top", "reference_counted_from": "the Fermi level"}, "ground_state": {"method": "r²SCAN", "program": "our DFT code", "energy_above_hull_meV_per_atom": 48, "magnetic_order": "none"}, "notes_on_the_results": {"notes": ["The remaining notes are on the crystal's structure and ground state.", "Without spin–orbit coupling, a wide gap in r²SCAN of an oxide of Bi is typically within about 10% of the measured edge of absorption."]}, "run_times": {"this_property": ["Our DFT code, r²SCAN DFPT permittivity and Born charges with their ground state (20 atoms, 36 k-points, further k-points of its own for the field's response): 15 s on 16 vCPUs (AMD EPYC).", "pydefect, image-charge correction: 2 s on 4 vCPUs (AMD EPYC).", "Its runs, timed or not, include those on its reference."]}}